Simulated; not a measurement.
{"formula": "Rb3VTe2Se2", "space_group": "Fmm2", "property": "relaxed structure and formation energy", "method": {"name": "r²SCAN+rVV10", "program": "dft"}, "notes": ["A learned potential took the relaxation's first steps, and DFT finished it. No distortion of lower symmetry was looked for, except any that an order of spins or orbitals brings, so the crystal may be unstable against one.", "The values with spin–orbit coupling rest on a further run, with no atom moved. All the others leave it out.", "The hull is built from a list of measured and predicted phases of these elements, in the same method. Most of those were relaxed by a learned potential and then loosely by DFT, which in a few left the potential's cell as it was.", "In our tests the cohesive energies of 22 transition metals missed by 0.4 eV per atom on average, and a compound carries its elements' errors in proportion.", "A label such as Rb1 counts that element's sites, in the structure's order.", "The formation energy is relative to bcc Rb, bcc V, trigonal Te and trigonal Se.", "Our list of phases has no other structure of this formula, so none was compared.", "Without spin–orbit coupling, a narrow gap in r²SCAN+rVV10 of a compound of Sb, Te, Hg or Tl can be too wide as well as too narrow."], "structure": {"cell": {"a": 10.844, "b": 12.788, "c": 8.684}, "sites": [["Rb", "4a", 0, 0, 0], ["Rb", "8b", 0.25, 0.25, 0.0983], ["V", "4a", 0, 0, 0.5173], ["Te", "8c", 0, 0.164, 0.3527], ["Se", "8d", 0.1697, 0, 0.6672]], "relaxed_in": "r²SCAN+rVV10", "before_relaxation": {"source": "a calculated one from the Open Quantum Materials Database", "space_group": "Fmm2", "cell": {"a": 11.202, "b": 12.95, "c": 8.779}, "sites": [["Rb", "4a", 0, 0, 0], ["Rb", "8b", 0.25, 0.25, 0.0989], ["V", "4a", 0, 0, 0.5152], ["Te", "8c", 0, 0.1639, 0.3534], ["Se", "8d", 0.1646, 0, 0.665]]}}, "values": {"formation_energy_eV_per_atom": -1.061, "energy_above_hull_meV_per_atom": 58, "cohesive_energy_eV_per_atom": 3.29, "band_gap_eV": 1.1, "gap_is_direct": true, "least_direct_gap_eV": 1.1, "density_g_per_cm3": 3.97, "volume_Å3_per_atom": 37.63, "magnetic_order": "none", "formation_energy_with_spin_orbit_eV_per_atom": -1.059, "band_gap_with_spin_orbit_eV": 1.02, "least_direct_gap_with_spin_orbit_eV": 1.02, "dimensions_of_bonding": 3, "is_polar": true, "nearest_neighbours_Å": {"V–Se": 2.25, "V–Te": 2.54, "Rb–Se": 3.37}, "neighbours": {"Rb1": "4 Se (2 at 3.43 and 2 at 3.86 Å) and 2 Te at 3.71 Å", "Rb2": "2 Se at 3.37 Å and 4 Te (2 at 3.62 and 2 at 3.67 Å)", "V": "2 Se at 2.25 Å (109° apart) and 2 Te at 2.54 Å [VSe₂Te₂ tetrahedron]", "Te": "1 V at 2.54 Å and 5 Rb (2 at 3.62, 2 at 3.67 and 1 at 3.71 Å)", "Se": "1 V at 2.25 Å and 4 Rb (2 at 3.37, 1 at 3.43 and 1 at 3.86 Å)"}, "lowest_mixture_of_other_formulas": [{"formula": "Rb2Te2", "space_group": "Pbam", "share_of_atoms": 0.5, "formation_energy_eV_per_atom": -1.033, "structure_is_from": "the Materials Project"}, {"formula": "Rb3VSe4", "space_group": "Pnma", "share_of_atoms": 0.333, "formation_energy_eV_per_atom": -1.274, "structure_is_from": "Alexandria"}, {"formula": "VSe", "space_group": "P6_3/mmc", "share_of_atoms": 0.167, "formation_energy_eV_per_atom": -1.064, "structure_is_from": "the Materials Project"}], "energy_above_that_mixture_meV_per_atom": 58}, "notes_on_the_results": {"notes": ["No moments survive from a start with parallel spins.", "The band gap is direct, at the zone-boundary point k = (0, 0, 1). Here k is in the reciprocal axes of the conventional cell."], "on_the_method": {"known_error": "On compounds with a large volume per atom in our tests, it missed measured formation enthalpies by 0.06 eV per atom and volumes by 1.7% on average. Its competing phases and elements may have used any of our builds. Put on one zero, their energies agreed within 0.13 meV per atom in nine of ten, but about one magnetic run in fifty ended in another state."}}, "run_times": {"relaxation_and_ground_state": ["The learned potential PET-OMat, first guess at the structure, which DFT may not use (8 atoms): 6 s on 4 vCPUs (AMD EPYC).", "r²SCAN+rVV10 single point, 2 runs (8 atoms): 11 s (3×3×3 k-mesh) and 23 s (32 k-points, spin-polarised) on 4 vCPUs (Intel Xeon).", "r²SCAN+rVV10 relaxation (8 atoms, 32 k-points, 7 steps): 40 s on 4 vCPUs (Intel Xeon).", "r²SCAN+rVV10 relaxation (8 atoms, 144 k-points, 2 steps): 6 s on 16 vCPUs (AMD EPYC).", "r²SCAN+rVV10 single point with band energies, 2 runs (8 atoms, 45 k-points): 19 s (bands at 4 k-points) and 35 s (bands at 50 k-points) on 4 vCPUs (Intel Xeon).", "r²SCAN+rVV10+SOC single point with band energies (8 atoms, 3×3×3 k-mesh, bands at 8 k-points): 16 s on 16 vCPUs (Intel Xeon).", "Together these used 15 vCPU-minutes."]}}